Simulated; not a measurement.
{"formula": "InP", "space_group": "F-43m", "property": "sound speeds, the Debye temperature, and rough estimates of the thermal conductivity", "method": {"name": "Christoffel's equation for sound, starting from the crystal as relaxed in rVV10", "program": "VASP 6.6.1", "run_in": "rVV10", "by_quantity": ["Debye temperature, longitudinal speed of sound, transverse speed of sound: rVV10, from the elastic constants"], "in_general": "The elastic constants, from strained cells in the ground state's own method, give the speeds and the Debye temperature. Cahill's model gives the conductivity of a glass, and Slack's formula a rough one for the crystal, with no scattering calculated and the anharmonicity guessed from Poisson's ratio. In our test on 51 measured crystals, with r²SCAN's elastic constants, Slack's was typically off by a factor of 2.6, either way. The ground state's own program gives the stresses. Our own scripts fit the elastic constants to them, and apply the published formulas."}, "structure": {"cell": {"a": 5.979}, "sites": [["In", "4a", 0, 0, 0], ["P", "4c", 0.25, 0.25, 0.25]], "relaxed_in": "rVV10", "starting_structure": "a measured one from the Crystallography Open Database"}, "values": {"longitudinal_sound_speed_of_a_polycrystal_in_km/s": 4.65, "shear_sound_speed_of_a_polycrystal_in_km/s": 2.55, "Debye_mean_of_the_sound_speeds_in_km/s": 2.82, "highest_sound_speed_in_any_direction_in_km/s": 4.96, "lowest_sound_speed_in_any_direction_in_km/s": 2.06, "acoustic_impedance_of_a_polycrystal_in_MRayl": 21.1, "Debye_temperature_from_the_elastic_constants_in_K": 281, "least_lattice_thermal_conductivity_at_300_K_by_Cahill's_model_in_W/(m_K)": 0.57, "lattice_thermal_conductivity_at_300_K_by_Slack's_formula_in_W/(m_K)": 11.2}, "notes_on_the_results": {"notes": ["Sound, from the elastic constants by VASP's rVV10: in a polycrystal 4.65 km/s lengthwise and 2.55 in shear, from a bulk modulus of 58.8 GPa, a shear modulus of 29.5 GPa and a density of 4.53 g/cm³. Its acoustic impedance is 21.1 MRayl.", "The three waves' speeds in km/s are 4.32, 2.95 and 2.95 along a. Over all directions they range from 2.06 to 4.96.", "Debye temperature: 281 K, from a mean speed of 2.82 km/s, which is over the single crystal's directions and weights the slowest waves most.", "Cahill's model gives 0.57 W/(m K) at 300 K for the conductivity that its lattice would have as a glass, which is roughly the least that it could have.", "Slack's formula gives 11 W/(m K) at 300 K, for 2 atoms in the primitive cell and a Grüneisen parameter of 1.68, which is only guessed from Poisson's ratio, 0.28. No scattering of phonons was calculated."]}, "run_times": {"this_calculation": ["The learned potential PET-OMat, finite-difference Hessian to precondition DFT's relaxation, 2 runs (2 atoms): 11 s each on 4 vCPUs (AMD EPYC).", "VASP, rVV10 relaxation in a fixed cell for the elastic constants, 2 runs (2 atoms, 19×19×19 k-mesh, 2 steps): 2.2 to 4.0 min each on 16 vCPUs.", "Together these used 1.7 vCPU-hours."]}}